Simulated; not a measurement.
{"formula": "Al2MoO6", "space_group": "P4_2/mnm", "property": "large polarons", "method": {"name": "r²SCAN, by Fröhlich's model and Feynman's solution of it, from the band masses, the Born charges and the vibrations at Γ", "program": "dft", "known_error": "In our tests on six simple semiconductors and halides, the electrons' coupling lay within 20% of the value that follows from measurements in five (listed by Devreese, arXiv:cond-mat/0004497) and was half of it in CuCl (whose measured phonon we took from memory), and holes, edges of d or f bands and compounds of Pb, Bi or Po weren't tested."}, "notes": ["Masses are in electron masses, at the polar phonons' energy from each band edge, and α is the Fröhlich coupling. The model leaves out short-range forces, which can trap a carrier whatever its α.", "The remaining notes are on the crystal's structure and ground state.", "The gap in r²SCAN is typically 20 to 30% too narrow, by our tests."], "caution": "Some of these results are doubtful; see the notes after them.", "values": {"electron_frohlich_coupling": 2.11, "electron_polaron_binding_meV": 196, "electron_polaron_mass_m_e": 1.7, "hole_frohlich_coupling": 2.48, "hole_polaron_binding_meV": 233, "hole_polaron_mass_m_e": 2.8, "mean_longitudinal_polar_phonon_meV": 91}, "structure": {"cell": {"a": 4.487, "c": 8.572}, "sites": [["Al", "4e", 0, 0, 0.336], ["Mo", "2a", 0, 0, 0], ["O", "4f", 0.305, 0.305, 0], ["O", "8j", 0.3019, 0.3019, 0.3338]], "relaxed_in": "r²SCAN", "starting_structure": "a calculated one from the Alexandria database"}, "ground_state": {"method": "r²SCAN", "program": "dft", "energy_above_hull_meV_per_atom": 60, "magnetic_order": "none"}, "notes_on_the_results": {"notes": ["ε∞ is 5.24 and ε₀ is 25.1, and 1/ε∞ − 1/ε₀, as a mean over directions, is 0.151. The longitudinal polar modes that screen most lie between 62 and 106 meV.", "Electrons, at Γ: the conductivity mass is 1.1, and α uses ⟨√m⟩² = 1.2. Summed over the polar modes, α is 2.11, and with a mean phonon of 90 meV the length √(ħ/2mω) is 5.9 Å. That is only a few atomic spacings, so the model's values are rough, and the carrier may well trap itself and hop. The polaron is bound by 196 meV, and its mass is 1.7. With the band's anisotropy, the coupling is taken to add to the polaron's mass as α = 2.34 would in a round band. By direction and band, the masses run from about 0.60 to 1.9 or more, so one mass stands for them only roughly.", "Holes, at Γ: the conductivity mass is 1.7, and α uses ⟨√m⟩² = 1.7. Summed over the polar modes, α is 2.48, and with a mean phonon of 91 meV the length √(ħ/2mω) is 4.9 Å. That is only a few atomic spacings, so the model's values are rough, and the carrier may well trap itself and hop. The polaron is bound by 233 meV, and its mass is 2.8.", "With so narrow a calculated gap, ε∞ and a light band's mass can be far off, and the polarons' values with them."]}, "run_times": {"this_property": ["r²SCAN DFPT Γ-point phonons, permittivity and Born charges with their ground state (18 atoms, 128 k-points, further k-points of its own for the field's response): 5 s on one H100 GPU.", "r²SCAN single point with band energies (18 atoms, 75 k-points, bands at 49 k-points): 14 s on 4 vCPUs (AMD EPYC).", "Together these used 56 vCPU-seconds and 5 s of an H100."]}}